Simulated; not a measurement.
{"formula": "ZrV3O9", "space_group": "Cc", "property": "refractive index and optical absorption", "method": {"name": "r²SCAN+U by independent particles, moved to HSE06's gap, without excitons, local fields, phonons or spin–orbit coupling", "program": "dft", "known_error": "We have no test on magnets, and in our tests on 54 other crystals with direct gaps over 1.2 eV, it missed the refractive index measured below the gap by 3% on average."}, "notes": ["HSE06 can hold up moments and open a false gap in a compound that is really a metal, as many with one d electron or a mixed valence are.", "The onsets share the error of HSE06's gap. In our tests on seven magnetic oxides of Ti or V, HSE06's gap was 0.9 to 2.2 eV wider than the measured one.", "The remaining notes are on the crystal's structure and ground state.", "r²SCAN+U can choose the wrong magnetic order, or give one to a crystal that really has none.", "A U can give moments to a compound with one d electron that really has none, as it does the metal SrVO₃, and VO₂, whose ions really pair."], "caution": "Some of these results are doubtful; see the notes after them.", "structure": {"cell": {"a": 14.614, "b": 7.177, "c": 10.494, "beta": 126.59}, "sites": [["Zr", "4a", 0, 0.2435, 0], ["V", "4a", 0.129, 0.4064, 0.8186], ["V", "4a", 0.2542, 0.0427, 0.7554], ["V", "4a", 0.3637, 0.3983, 0.6741], ["O", "4a", 0.0266, 0.3528, 0.8423], ["O", "4a", 0.0914, 0.4563, 0.1613], ["O", "4a", 0.145, 0.0805, 0.1013], ["O", "4a", 0.2009, 0.1934, 0.822], ["O", "4a", 0.2461, 0.4896, 0.5034], ["O", "4a", 0.3241, 0.1718, 0.6957], ["O", "4a", 0.3489, 0.1059, 0.3998], ["O", "4a", 0.4028, 0.4698, 0.3316], ["O", "4a", 0.4698, 0.3779, 0.655]], "relaxed_in": "r²SCAN+U (U = 1 eV on V)", "starting_structure": "a calculated one from the Alexandria database"}, "values": {"refractive_index_at_long_wavelengths": 2.08, "electronic_permittivity": 4.32, "refractive_index_at_589_nm": 2.57, "refractive_index_at_589_nm_by_polarisation": {"at 5° from a": 2.26, "along b": 2.63, "nearly perpendicular to the ab plane": 2.79}, "birefringence_at_long_wavelengths": 0.102, "birefringence_at_589_nm": 0.527, "abbe_number": null, "onset_of_direct_absorption_at_1_per_μm_eV": 2.04, "onset_above_band_gap_eV": 0.28, "onset_of_direct_absorption_at_10_per_μm_eV": 2.31, "direct_absorption_at_589_nm_per_μm": 4.4, "efficiency_of_an_ideal_solar_cell_0.5_μm_thick_by_direct_absorption_percent": 19.1}, "ground_state": {"method": "r²SCAN+U", "program": "dft", "energy_above_hull_meV_per_atom": 50, "magnetic_order": "ferromagnetic", "kind_of_order_is_decided_in_this_method": false}, "notes_on_the_results": {"notes": ["Every transition is moved up by 1.14 eV, which makes the least direct gap 1.90 eV, as in HSE06. The band gap in HSE06 is 1.76 eV, and without phonons nothing is absorbed between the two.", "The transition across r²SCAN+U's least direct gap, at Γ, is forbidden or nearly so: its Kane energy 2|p|²/m is under 0.01 eV. The first transition at that point whose mean Kane energy is 1 eV or more lies 2.94 eV higher.", "The polarisations' onsets lie close together: their spread, from where one reaches 1 per μm to where all do, is 0.07 eV.", "Up to 9 eV, the mean ε₂, smoothed, has peaks of 4.1 at 2.5 eV, 1.1 at 3.1 eV and 5.5 at 5.2 eV.", "Light of 589 nm lies above the direct gap, so the index there is the real part of a complex one, which we haven't tested and which can change fast with the wavelength. The mean index doesn't rise from 656 nm to 486, where it is 2.34 and 1.95, so it has no Abbe number.", "Sunlight (AM1.5G) offers 20.7 mA/cm² above the band gap of 1.76 eV, of which a film 500 nm thick on a mirror, with no reflection at its front, absorbs 14.3 by direct transitions. With only the radiative loss of a perfect absorber with that gap, a film's efficiency would be 19.1%. That is as uncertain as the absorption near the edge.", "The shift exceeds the gap that it corrects, so the strength of the absorption near the edge is uncertain. Where that absorption is strong, the index is uncertain too, even at long wavelengths. In a magnet one shift for all transitions is crude, and those within an ion's own shell, which colour many such crystals, are missing.", "The remaining notes are on the crystal's structure and ground state.", "The magnetic order is undecided, since the lowest states are too close to rank with confidence."]}, "run_times": {"this_property": ["HSE06 single point with band energies (26 atoms, 18 k-points, bands at 2 k-points, spin-polarised): 75 s on 16 vCPUs (AMD EPYC).", "r²SCAN+U single point with independent-particle optics, 2 runs (26 atoms, 96 k-points, spin-polarised): 2.2 min (1 k-point for the optics, 75 empty bands) and 45 min (129 empty bands) on 16 vCPUs.", "Together these used 13 vCPU-hours."]}}